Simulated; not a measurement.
{"material": "amorphous Hf₀.₉Lu₀.₁O₁.₉₅ on monolayer MoTe₂", "family": "amorphous insulators on monolayer channels", "design": {"channel": "MoTe2", "host": "Hf", "guest": "Lu", "share": 0.1, "nitrogen": 0}, "what": "one cell of amorphous Hf₀.₉Lu₀.₁O₁.₉₅", "formula": "Hf32Lu4O70", "method": "Quenched from the melt with the learned potential PET-MAD, which also gave the vibrations, and relaxed with its cell in r²SCAN (our DFT code). The gap with vibrations is from one snapshot, so its difference from the gap at rest is noisy. A gap is at Γ. It passes over one filled level for every 20 anions, and up to as many empty ones that are spread over fewer than ten atoms. The optical permittivity is from r²SCAN in VASP.", "check_against_measurements": {"summary": "This method failed its check, against 20 barriers for holes by photoemission on MoS₂ and WS₂ of one or more layers. A change of insulator was 1.31 eV off (root mean square), where 0.5 was allowed and predicting no change gives 1.28. The values were 1.0 eV off, and the worst, one each of TiO₂ and ZnO, 2.5 eV. Three changes of channel on silica were 0.95 eV off, against 0.57. Six conduction edges by internal photoemission were from 0.4 eV too low to 1.4 eV too high. These figures are from before hydrogen was tethered to the anions in the melt. The channel's gap, which the barrier for electrons subtracts, is unchecked, as are the density, the permittivity and the bonds.", "properties": {}}, "caveats": ["By our own rule, a cell is partly crystallised if its cations' strongest Bragg peak is over half a perfect crystal's. Glassy ones have 0.15 to 0.4 of it, and some lie between.", "The hybrid's gaps of these glasses can miss those of real films by about 2 eV either way. Silica's is 9.9 eV against a measured 8.9 (Afanas'ev and Stesmans, 2000)."], "quench_ps": 13.8, "partly_crystallised": false, "density_g_cm3": 9.093, "optical_permittivity_zz": 4.086, "gap_ev": {"r2scan": 4.595, "hse06": 5.675, "dielectric_dependent_pbe0": 6.38, "dielectric_dependent_pbe0_with_vibrations": 6.249}, "cations": {"Hf": {"anions_around": 6.438, "median_bond_angstrom": 2.097}, "Lu": {"anions_around": 6.25, "median_bond_angstrom": 2.235}}, "largest_force_left_ev_angstrom": 0.018, "structure_from_learned_potential": {"lattice_angstrom": [[11.118, 0.0, 0.0], [0.0, 11.118, 0.0], [0.0, 0.0, 11.118]], "sites_fractional": [["O", 0.4746, 0.9339, 0.216], ["Hf", 0.6844, 0.747, 0.5445], ["Hf", 0.0754, 0.0799, 0.2045], ["Lu", 0.1962, 0.4864, 0.5472], ["Hf", 0.419, 0.7694, 0.7858], ["Hf", 0.3711, 0.6042, 0.0741], ["O", 0.5825, 0.0435, 0.7083], ["O", 0.3957, 0.6212, 0.6986], ["O", 0.9081, 0.0437, 0.1081], ["O", 0.3495, 0.9156, 0.7025], ["O", 0.1117, 0.4506, 0.3785], ["O", 0.7398, 0.7243, 0.3658], ["O", 0.04, 0.1332, 0.4254], ["Hf", 0.1773, 0.8482, 0.0096], ["O", 0.1247, 0.5047, 0.7253], ["Hf", 0.7353, 0.0717, 0.1524], ["Hf", 0.6448, 0.6015, 0.0034], ["Hf", 0.1185, 0.5632, 0.2329], ["Hf", 0.946, 0.0755, 0.921], ["Hf", 0.6937, 0.1597, 0.6072], ["O", 0.542, 0.9228, 0.8906], ["O", 0.7964, 0.6518, 0.1006], ["O", 0.5131, 0.4921, 0.0776], ["O", 0.9572, 0.4916, 0.1676], ["O", 0.1361, 0.0288, 0.6104], ["Hf", 0.8192, 0.5783, 0.2684], ["Hf", 0.6241, 0.854, 0.2938], ["O", 0.579, 0.1233, 0.0645], ["O", 0.1341, 0.9824, 0.8886], ["Lu", 0.9491, 0.6146, 0.6909], ["O", 0.5665, 0.7042, 0.1467], ["O", 0.6468, 0.5051, 0.2947], ["O", 0.5955, 0.5954, 0.5281], ["O", 0.4536, 0.7364, 0.3504], ["O", 0.5986, 0.8908, 0.4736], ["Hf", 0.4329, 0.2819, 0.5296], ["O", 0.7238, 0.431, 0.0261], ["Hf", 0.8896, 0.7587, 0.9804], ["Hf", 0.0087, 0.3351, 0.0786], ["O", 0.0816, 0.6594, 0.5512], ["O", 0.3411, 0.7896, 0.0976], ["O", 0.9741, 0.6689, 0.3124], ["O", 0.8792, 0.4404, 0.7497], ["Hf", 0.2216, 0.0934, 0.4567], ["Hf", 0.0324, 0.324, 0.7665], ["O", 0.0818, 0.1657, 0.0404], ["O", 0.7195, 0.7481, 0.9037], ["O", 0.4842, 0.6949, 0.9418], ["O", 0.2703, 0.2802, 0.4485], ["Hf", 0.1624, 0.5737, 0.8875], ["O", 0.55, 0.3019, 0.9212], ["O", 0.9836, 0.247, 0.2407], ["O", 0.6089, 0.351, 0.5614], ["O", 0.413, 0.3542, 0.7007], ["O", 0.3872, 0.1198, 0.8633], ["O", 0.1681, 0.3945, 0.1531], ["O", 0.2259, 0.1587, 0.271], ["Hf", 0.304, 0.3227, 0.2532], ["O", 0.3374, 0.5256, 0.2443], ["Hf", 0.5682, 0.3165, 0.1031], ["Hf", 0.4721, 0.9768, 0.5752], ["O", 0.08, 0.414, 0.928], ["O", 0.3864, 0.2858, 0.0992], ["O", 0.9917, 0.6585, 0.8734], ["Hf", 0.3108, 0.865, 0.2796], ["O", 0.8502, 0.435, 0.3882], ["O", 0.2026, 0.7168, 0.3153], ["O", 0.707, 0.2504, 0.2072], ["O", 0.3217, 0.5017, 0.931], ["O", 0.3539, 0.9649, 0.4317], ["O", 0.7922, 0.0071, 0.6456], ["Hf", 0.9839, 0.315, 0.4149], ["Hf", 0.5214, 0.4985, 0.6686], ["Hf", 0.9567, 0.0537, 0.5723], ["O", 0.1766, 0.6316, 0.0688], ["O", 0.6871, 0.896, 0.1152], ["O", 0.2123, 0.9644, 0.1405], ["O", 0.8958, 0.2675, 0.9327], ["O", 0.3924, 0.4808, 0.5004], ["O", 0.3483, 0.1266, 0.6014], ["O", 0.0548, 0.3399, 0.5829], ["O", 0.8092, 0.7426, 0.6681], ["O", 0.6907, 0.2341, 0.7667], ["O", 0.8988, 0.9003, 0.8641], ["Hf", 0.7197, 0.9007, 0.7925], ["Hf", 0.0583, 0.7824, 0.4213], ["Hf", 0.242, 0.0652, 0.7631], ["Lu", 0.3482, 0.3106, 0.8957], ["O", 0.1947, 0.2402, 0.7917], ["O", 0.7486, 0.0517, 0.9068], ["O", 0.5516, 0.138, 0.4953], ["O", 0.6345, 0.5166, 0.8132], ["O", 0.0191, 0.8233, 0.0804], ["O", 0.7181, 0.0083, 0.3121], ["Hf", 0.4837, 0.5622, 0.3621], ["Hf", 0.5711, 0.121, 0.8807], ["O", 0.4818, 0.3331, 0.3283], ["O", 0.2488, 0.7448, 0.8678], ["Hf", 0.7483, 0.3743, 0.8575], ["O", 0.9452, 0.8936, 0.4985], ["Hf", 0.5188, 0.8561, 0.0552], ["Lu", 0.6845, 0.3324, 0.3779], ["O", 0.1429, 0.9409, 0.3524], ["O", 0.9713, 0.145, 0.7467], ["O", 0.8341, 0.2105, 0.5012], ["O", 0.5738, 0.8088, 0.6839]]}, "structure_after_r2scan": {"lattice_angstrom": [[11.141, -0.052, 0.008], [-0.052, 10.995, 0.095], [0.008, 0.095, 11.229]], "sites_fractional": [["O", 0.4761, 0.9352, 0.2166], ["Hf", 0.6873, 0.75, 0.5452], ["Hf", 0.0777, 0.0775, 0.1996], ["Lu", 0.1925, 0.4871, 0.5449], ["Hf", 0.4251, 0.7728, 0.7895], ["Hf", 0.3731, 0.6025, 0.0765], ["O", 0.5775, 0.0488, 0.7054], ["O", 0.402, 0.6229, 0.7059], ["O", 0.9071, 0.0455, 0.1049], ["O", 0.3507, 0.9141, 0.6999], ["O", 0.1098, 0.4514, 0.3761], ["O", 0.7405, 0.7236, 0.3679], ["O", 0.0381, 0.1343, 0.4324], ["Hf", 0.1797, 0.8461, 0.0119], ["O", 0.1297, 0.5076, 0.7252], ["Hf", 0.7367, 0.072, 0.1531], ["Hf", 0.6454, 0.6002, 0.004], ["Hf", 0.1165, 0.565, 0.2305], ["Hf", 0.9459, 0.0744, 0.9198], ["Hf", 0.6919, 0.1646, 0.609], ["O", 0.5418, 0.9206, 0.889], ["O", 0.7958, 0.6495, 0.1], ["O", 0.5143, 0.4898, 0.0797], ["O", 0.9571, 0.4919, 0.1644], ["O", 0.1337, 0.0251, 0.6119], ["Hf", 0.8173, 0.578, 0.2683], ["Hf", 0.6242, 0.8518, 0.2938], ["O", 0.5822, 0.1193, 0.0588], ["O", 0.1346, 0.9804, 0.8883], ["Lu", 0.9542, 0.6193, 0.6926], ["O", 0.566, 0.7037, 0.148], ["O", 0.6445, 0.5067, 0.2986], ["O", 0.5938, 0.5994, 0.5305], ["O", 0.4497, 0.7359, 0.3492], ["O", 0.5946, 0.8891, 0.4709], ["Hf", 0.4293, 0.2841, 0.5318], ["O", 0.7235, 0.4274, 0.0235], ["Hf", 0.8925, 0.7569, 0.9793], ["Hf", 0.0112, 0.3359, 0.0784], ["O", 0.0808, 0.6589, 0.5467], ["O", 0.3434, 0.7894, 0.0998], ["O", 0.9714, 0.6703, 0.3093], ["O", 0.883, 0.4445, 0.751], ["Hf", 0.218, 0.0925, 0.4571], ["Hf", 0.0347, 0.3247, 0.7656], ["O", 0.0854, 0.1659, 0.0391], ["O", 0.7216, 0.7469, 0.9049], ["O", 0.4862, 0.6946, 0.946], ["O", 0.2666, 0.2808, 0.4489], ["Hf", 0.1685, 0.5748, 0.8859], ["O", 0.544, 0.3012, 0.9185], ["O", 0.9855, 0.2445, 0.2401], ["O", 0.6077, 0.3526, 0.5642], ["O", 0.412, 0.3534, 0.7034], ["O", 0.385, 0.1155, 0.8632], ["O", 0.169, 0.3961, 0.1536], ["O", 0.2226, 0.1588, 0.273], ["Hf", 0.3036, 0.324, 0.2555], ["O", 0.3378, 0.5258, 0.2464], ["Hf", 0.5665, 0.3121, 0.0968], ["Hf", 0.4722, 0.9777, 0.5713], ["O", 0.0872, 0.4112, 0.9265], ["O", 0.3865, 0.2825, 0.1052], ["O", 0.997, 0.6598, 0.8747], ["Hf", 0.3126, 0.8652, 0.2801], ["O", 0.8477, 0.4309, 0.3814], ["O", 0.1997, 0.7171, 0.3136], ["O", 0.6995, 0.2489, 0.2086], ["O", 0.3237, 0.4999, 0.9351], ["O", 0.3512, 0.9645, 0.4313], ["O", 0.7882, 0.0067, 0.6454], ["Hf", 0.9824, 0.3139, 0.4132], ["Hf", 0.5229, 0.4987, 0.6718], ["Hf", 0.9542, 0.0517, 0.5747], ["O", 0.1771, 0.6341, 0.0664], ["O", 0.6869, 0.8961, 0.1164], ["O", 0.2153, 0.9642, 0.1391], ["O", 0.8986, 0.269, 0.9315], ["O", 0.3894, 0.4835, 0.5065], ["O", 0.3467, 0.1255, 0.5989], ["O", 0.05, 0.3447, 0.5824], ["O", 0.8102, 0.7408, 0.6699], ["O", 0.6923, 0.2374, 0.7676], ["O", 0.9005, 0.8996, 0.8624], ["Hf", 0.7211, 0.8999, 0.7921], ["Hf", 0.0552, 0.7828, 0.4177], ["Hf", 0.242, 0.0605, 0.7605], ["Lu", 0.3438, 0.3073, 0.8951], ["O", 0.1946, 0.2377, 0.7863], ["O", 0.7487, 0.0504, 0.9013], ["O", 0.5528, 0.1422, 0.4935], ["O", 0.6368, 0.5169, 0.8129], ["O", 0.0186, 0.8258, 0.0795], ["O", 0.7235, 0.005, 0.3109], ["Hf", 0.4827, 0.5609, 0.3667], ["Hf", 0.5698, 0.1202, 0.8769], ["O", 0.476, 0.3387, 0.3401], ["O", 0.2549, 0.7481, 0.8702], ["Hf", 0.7524, 0.3762, 0.8565], ["O", 0.944, 0.8912, 0.4996], ["Hf", 0.5197, 0.8576, 0.0569], ["Lu", 0.6786, 0.3285, 0.3784], ["O", 0.1399, 0.9424, 0.3497], ["O", 0.9694, 0.1456, 0.7463], ["O", 0.8323, 0.2111, 0.5017], ["O", 0.5785, 0.812, 0.684]]}, "run_times": ["r²SCAN and HSE06 on the channel in our DFT code, 2 runs (3 to 12 atoms): 17 to 235 s each on 16 vCPUs (AMD EPYC, Intel Xeon).", "melt, quench and vibrations of the glass with PET-MAD, 6 runs (106 atoms): 2,102 to 2,278 s each on 4 vCPUs (AMD EPYC).", "r²SCAN relaxation of the glass in our DFT code, 6 runs (106 atoms): 373 to 878 s each on 16 vCPUs (AMD EPYC, Intel Xeon).", "levels of the glass in our DFT code, once with HSE06 and twice with dielectric-dependent PBE0, 6 runs (106 atoms): 499 to 894 s each on 16 vCPUs (AMD EPYC, Intel Xeon).", "melt and quench of the film with PET-MAD, 16 runs (145 atoms): 1,358 to 2,782 s each on 4 vCPUs (AMD EPYC, Intel Xeon).", "relaxation of the sheet on the film with PET-MAD and D3, 16 runs (181 atoms): 408 to 820 s each on 4 vCPUs (AMD EPYC, Intel Xeon).", "r²SCAN+rVV10 relaxation of the stack in our DFT code, 16 runs (181 atoms): 124 to 483 s each on 16 vCPUs (AMD EPYC, Intel Xeon)."]}